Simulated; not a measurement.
{"formula": "NaCu2CoF6", "space_group": "P1", "property": "electric field gradients and quadrupole couplings", "method": {"name": "r²SCAN+U (U = 2.3 eV on Co)", "program": "dft", "known_error": "In our tests on 74 crystals, none a known magnet or with a U, 83 quadrupole couplings lay typically 10% from the measured ones, but small ones can be far off, and in four salts with nearly degenerate d orbitals Fe's Mössbauer splittings were mostly 1.6 to 3 times too large."}, "notes": ["The gradients are for atoms at rest. Vzz is the tensor's principal value of largest size. A coupling is the size of eQVzz/h, for the isotope's tabulated quadrupole moment Q (Stone, IAEA, INDC(NDS)-0833, 2021). A site's number counts its element's sites in the structure's order.", "The gradients are those of the magnetic state, whose order, uneven filling of the orbitals or slight distortion can give a site a gradient or an asymmetry that the structure's symmetry forbids. Where it makes a site's atoms differ, the largest is given. An NQR line leaves out the hyperfine field of that order, which would split it.", "The remaining notes are on the crystal's structure and ground state.", "r²SCAN+U can choose the wrong magnetic order, or give one to a crystal that really has none."], "caution": "Some of these results are doubtful; see the notes after them.", "values": {"sites": {"Na": {"Vzz_1e21_V_per_m2": -0.52, "asymmetry": 0.98, "isotope": "23Na", "quadrupole_coupling_size_MHz": 1.3, "highest_NQR_line_MHz": 0.745}, "Cu1": {"Vzz_1e21_V_per_m2": -6.93, "asymmetry": 0.17, "Vzz_axis": "at 84° to its shortest bond (to F)", "isotope": "63Cu", "quadrupole_coupling_size_MHz": 36.8, "highest_NQR_line_MHz": 18.5}, "Cu2": {"Vzz_1e21_V_per_m2": -10.1, "asymmetry": 0.23, "Vzz_axis": "at 86° to its shortest bond (to F)", "isotope": "63Cu", "quadrupole_coupling_size_MHz": 53.6, "highest_NQR_line_MHz": 27.0}, "Co": {"Vzz_1e21_V_per_m2": 8.88, "asymmetry": 0.23, "isotope": "59Co", "quadrupole_coupling_size_MHz": 90.2, "highest_NQR_line_MHz": 19.2}, "F1": {"Vzz_1e21_V_per_m2": -5.61, "asymmetry": 0.95}, "F2": {"Vzz_1e21_V_per_m2": -7.09, "asymmetry": 0.26}, "F3": {"Vzz_1e21_V_per_m2": -5.72, "asymmetry": 0.94}, "F4": {"Vzz_1e21_V_per_m2": 7.29, "asymmetry": 0.73}, "F5": {"Vzz_1e21_V_per_m2": 6.74, "asymmetry": 0.92}, "F6": {"Vzz_1e21_V_per_m2": -6.35, "asymmetry": 0.53}}}, "structure": {"cell": {"a": 5.343, "b": 5.332, "c": 5.642, "alpha": 64.6, "beta": 62.66, "gamma": 61.61}, "sites": [["Na", "1a", 0, 0, 0], ["Cu", "1a", 0.2894, 0.2967, 0.1285], ["Cu", "1a", 0.8056, 0.7971, 0.6107], ["Co", "1a", 0.4896, 0.4942, 0.5284], ["F", "1a", 0.1067, 0.4096, 0.8372], ["F", "1a", 0.1914, 0.8713, 0.3595], ["F", "1a", 0.4348, 0.7095, 0.7874], ["F", "1a", 0.558, 0.2396, 0.311], ["F", "1a", 0.6723, 0.0989, 0.8077], ["F", "1a", 0.8884, 0.5696, 0.3418]], "relaxed_in": "r²SCAN+U (U = 2.3 eV on Co)", "starting_structure": "a calculated one from the Alexandria database"}, "ground_state": {"method": "r²SCAN+U", "program": "dft", "energy_above_hull_meV_per_atom": 85, "magnetic_order": "ferromagnetic", "kind_of_order_is_decided_in_this_method": false}, "notes_on_the_results": {"notes": ["By Löwdin's projections, Cu1's d orbitals hold 9.58 electrons, and dxy + dx²−y² − (dxz + dyz)/2 − dz² is −0.31, with z along the axis of Vzz; Cu2's d orbitals hold 9.49 electrons, and dxy + dx²−y² − (dxz + dyz)/2 − dz² is −0.42, with z along the axis of Vzz. These counts move charge from anions to cations, so they compare only between sites with like neighbours, and to about 0.03 electron. A positive imbalance makes Vzz more positive, but uneven p orbitals, which aren't counted, often outweigh it.", "At Na, Co, F1, F2, F3, F4, F5 and F6, a coarser mesh of k-points may change the gradient by up to a quarter, or by 0.04 × 10²¹ V/m² where it is small.", "Where the asymmetry is near 1, Vzz's sign and axis say little.", "The remaining notes are on the crystal's structure and ground state.", "The magnetic order is undecided, since the lowest states are too close to rank with confidence.", "The electrons with a U may settle in several states, and this is the lowest that a search found in this cell.", "The crystal comes out as a metal with its U, which suits insulators: a U favours moments, and an order of charges or orbitals that would open a gap can be missed."]}, "run_times": {"this_property": ["r²SCAN+U single point with electric field gradients, 2 runs (10 atoms, spin-polarised): 4.7 min (1,584 k-points) and 11 min (3,360 k-points) on 16 vCPUs (Intel Xeon).", "r²SCAN+U single point (10 atoms, 900 k-points, spin-polarised): 4.4 min on 16 vCPUs (Intel Xeon).", "Together these used 5.4 vCPU-hours."]}}